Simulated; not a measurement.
{"formula": "C15H18N2O3", "space_group": "P2_1", "property": "electric field gradients and quadrupole couplings", "method": {"name": "r²SCAN+rVV10", "program": "dft", "known_error": "In our tests on 74 crystals, 83 quadrupole couplings of various elements lay typically 10% from the measured ones, and within 25% four times in five, though small ones can be far off."}, "notes": ["The gradients are for atoms at rest. Vzz is the tensor's principal value of largest size. A coupling is the size of eQVzz/h, for the isotope's tabulated quadrupole moment Q (Stone, IAEA, INDC(NDS)-0833, 2021). A site's number counts its element's sites in the structure's order.", "Our tests had no ²H, and no ¹⁴N in a molecule. Where water or a CH₃, NH₃ or NH₄ group turns, a measured coupling is an average, and can be far smaller.", "The remaining notes are on the crystal's structure and ground state.", "In a crystal of molecules, the gap in r²SCAN+rVV10 was typically 35 to 45% narrower than by G₀W₀ in our tests."], "caution": "Some of these results are doubtful; see the notes after them.", "structure": {"cell": {"a": 7.046, "b": 10.627, "c": 9.408, "beta": 106.37}, "sites": [["C", "2a", -0.001, 0, 0.4685], ["C", "2a", 0.0369, 0.4194, 0.6564], ["C", "2a", 0.0886, 0.2945, 0.1035], ["C", "2a", 0.0935, 0.1865, 0.211], ["C", "2a", 0.1151, 0.8598, 0.9423], ["C", "2a", 0.1557, 0.5728, 0.5094], ["C", "2a", 0.2234, 0.4097, 0.7582], ["C", "2a", 0.2054, 0.9912, 0.545], ["C", "2a", 0.2527, 0.3892, 0.1675], ["C", "2a", 0.2668, 0.0201, 0.8224], ["C", "2a", 0.2725, 0.7666, 0.0249], ["C", "2a", 0.2844, 0.9075, 0.4656], ["C", "2a", 0.3091, 0.0627, 0.6807], ["C", "2a", 0.3397, 0.5654, 0.6122], ["C", "2a", 0.3734, 0.4843, 0.7348], ["H", "2a", 0.0324, 0.6229, 0.8278], ["H", "2a", 0.0937, 0.2201, 0.321], ["H", "2a", 0.1084, 0.2543, 1.0017], ["H", "2a", 0.1119, 0.936, 0.02], ["H", "2a", 0.1312, 0.6351, 0.4148], ["H", "2a", 0.1269, 0.8673, 0.7189], ["H", "2a", 0.1658, 0.8062, 0.2661], ["H", "2a", 0.2333, 0.4325, 0.268], ["H", "2a", 0.2553, 0.4648, 0.0893], ["H", "2a", 0.2282, 0.1313, 0.2249], ["H", "2a", 0.2506, 0.3481, 0.8537], ["H", "2a", 0.2697, 0.1628, 0.669], ["H", "2a", 0.396, 0.3419, 0.1957], ["H", "2a", 0.4607, 0.6222, 0.5976], ["H", "2a", 0.4356, 0.8769, 0.4846], ["H", "2a", 0.4697, 0.0602, 0.7016], ["H", "2a", 0.5107, 0.6786, 0.0165], ["H", "2a", 0.5185, 0.4816, 0.8142], ["O", "2a", 0.2626, 0.7165, 0.1399], ["O", "2a", 0.3261, 0.0806, 0.9399], ["O", "2a", 0.4113, 0.7445, 0.9611], ["N", "2a", 0.1401, 0.8647, 0.345], ["N", "2a", 0.161, 0.9152, 0.8158]], "relaxed_in": "r²SCAN+rVV10", "starting_structure": "a measured one from the Crystallography Open Database"}, "values": {"sites": {"C1": {"Vzz_1e21_V_per_m2": 1.96, "asymmetry": 0.31}, "C2": {"Vzz_1e21_V_per_m2": -2.53, "asymmetry": 0.05}, "C3": {"Vzz_1e21_V_per_m2": 1.22, "asymmetry": 0.61}, "C4": {"Vzz_1e21_V_per_m2": 0.5, "asymmetry": 0.57}, "C5": {"Vzz_1e21_V_per_m2": 2.8, "asymmetry": 0.38}, "C6": {"Vzz_1e21_V_per_m2": 2.58, "asymmetry": 0.18}, "C7": {"Vzz_1e21_V_per_m2": 2.1, "asymmetry": 0.33}, "C8": {"Vzz_1e21_V_per_m2": -0.69, "asymmetry": 0.84}, "C9": {"Vzz_1e21_V_per_m2": 0.67, "asymmetry": 0.29}, "C10": {"Vzz_1e21_V_per_m2": 3.83, "asymmetry": 0.46}, "C11": {"Vzz_1e21_V_per_m2": 3.93, "asymmetry": 0.72}, "C12": {"Vzz_1e21_V_per_m2": -2.42, "asymmetry": 0.05}, "C13": {"Vzz_1e21_V_per_m2": 1.03, "asymmetry": 0.63}, "C14": {"Vzz_1e21_V_per_m2": 2.42, "asymmetry": 0.18}, "C15": {"Vzz_1e21_V_per_m2": 2.61, "asymmetry": 0.03}, "H1": {"Vzz_1e21_V_per_m2": 2.76, "asymmetry": 0.04, "isotope": "2H", "quadrupole_coupling_size_MHz": 0.191, "highest_NQR_line_MHz": 0.145}, "H2": {"Vzz_1e21_V_per_m2": 2.77, "asymmetry": 0.03, "isotope": "2H", "quadrupole_coupling_size_MHz": 0.191, "highest_NQR_line_MHz": 0.145}, "H3": {"Vzz_1e21_V_per_m2": 2.68, "asymmetry": 0.01, "isotope": "2H", "quadrupole_coupling_size_MHz": 0.185, "highest_NQR_line_MHz": 0.14}, "H4": {"Vzz_1e21_V_per_m2": 2.61, "asymmetry": 0.06, "isotope": "2H", "quadrupole_coupling_size_MHz": 0.181, "highest_NQR_line_MHz": 0.138}, "H5": {"Vzz_1e21_V_per_m2": 2.91, "asymmetry": 0.07, "isotope": "2H", "quadrupole_coupling_size_MHz": 0.201, "highest_NQR_line_MHz": 0.154}, "H6": {"Vzz_1e21_V_per_m2": 3.54, "asymmetry": 0.18, "isotope": "2H", "quadrupole_coupling_size_MHz": 0.244, "highest_NQR_line_MHz": 0.195}, "H7": {"Vzz_1e21_V_per_m2": 2.95, "asymmetry": 0.17, "isotope": "2H", "quadrupole_coupling_size_MHz": 0.204, "highest_NQR_line_MHz": 0.161}, "H8": {"Vzz_1e21_V_per_m2": 2.75, "asymmetry": 0.04, "isotope": "2H", "quadrupole_coupling_size_MHz": 0.19, "highest_NQR_line_MHz": 0.144}, "H9": {"Vzz_1e21_V_per_m2": 2.77, "asymmetry": 0.04, "isotope": "2H", "quadrupole_coupling_size_MHz": 0.192, "highest_NQR_line_MHz": 0.146}, "H10": {"Vzz_1e21_V_per_m2": 2.82, "asymmetry": 0.02, "isotope": "2H", "quadrupole_coupling_size_MHz": 0.195, "highest_NQR_line_MHz": 0.147}, "H11": {"Vzz_1e21_V_per_m2": 2.9, "asymmetry": 0.07, "isotope": "2H", "quadrupole_coupling_size_MHz": 0.201, "highest_NQR_line_MHz": 0.154}, "H12": {"Vzz_1e21_V_per_m2": 2.66, "asymmetry": 0.04, "isotope": "2H", "quadrupole_coupling_size_MHz": 0.184, "highest_NQR_line_MHz": 0.14}, "H13": {"Vzz_1e21_V_per_m2": 2.77, "asymmetry": 0.04, "isotope": "2H", "quadrupole_coupling_size_MHz": 0.191, "highest_NQR_line_MHz": 0.145}, "H14": {"Vzz_1e21_V_per_m2": 2.92, "asymmetry": 0.08, "isotope": "2H", "quadrupole_coupling_size_MHz": 0.201, "highest_NQR_line_MHz": 0.155}, "H15": {"Vzz_1e21_V_per_m2": 2.95, "asymmetry": 0.09, "isotope": "2H", "quadrupole_coupling_size_MHz": 0.204, "highest_NQR_line_MHz": 0.157}, "H16": {"Vzz_1e21_V_per_m2": 2.7, "asymmetry": 0.04, "isotope": "2H", "quadrupole_coupling_size_MHz": 0.187, "highest_NQR_line_MHz": 0.142}, "H17": {"Vzz_1e21_V_per_m2": 2.02, "asymmetry": 0.13, "isotope": "2H", "quadrupole_coupling_size_MHz": 0.14, "highest_NQR_line_MHz": 0.109}, "H18": {"Vzz_1e21_V_per_m2": 2.89, "asymmetry": 0.08, "isotope": "2H", "quadrupole_coupling_size_MHz": 0.2, "highest_NQR_line_MHz": 0.154}, "O1": {"Vzz_1e21_V_per_m2": -13.7, "asymmetry": 0.23, "isotope": "17O", "quadrupole_coupling_size_MHz": 8.45, "highest_NQR_line_MHz": 2.51}, "O2": {"Vzz_1e21_V_per_m2": -12.7, "asymmetry": 0.64, "isotope": "17O", "quadrupole_coupling_size_MHz": 7.88, "highest_NQR_line_MHz": 2.21}, "O3": {"Vzz_1e21_V_per_m2": 12.0, "asymmetry": 0.06, "isotope": "17O", "quadrupole_coupling_size_MHz": 7.45, "highest_NQR_line_MHz": 2.23}, "N1": {"Vzz_1e21_V_per_m2": -5.9, "asymmetry": 0.37, "Vzz_axis": "at 90° to the line to its nearest atom, an H", "isotope": "14N", "quadrupole_coupling_size_MHz": 2.92, "highest_NQR_line_MHz": 2.46}, "N2": {"Vzz_1e21_V_per_m2": -7.57, "asymmetry": 0.24, "Vzz_axis": "at 89° to the line to its nearest atom, an H", "isotope": "14N", "quadrupole_coupling_size_MHz": 3.74, "highest_NQR_line_MHz": 3.04}}}, "ground_state": {"method": "r²SCAN+rVV10", "program": "dft", "energy_above_hull_meV_per_atom": 131, "magnetic_order": "none"}, "notes_on_the_results": {"notes": ["By Löwdin's projections, N1's p orbital along the axis of Vzz holds 1.55 electrons, and the two across it 1.24 each on average; N2's p orbital along the axis of Vzz holds 1.59 electrons, and the two across it 1.23 each on average. These counts move charge from anions to cations, so they compare only between sites with like neighbours, and to about 0.03 electron. In our tests such counts followed large changes of a gradient, but not always those of about 10%.", "Where the asymmetry is near 1, Vzz's sign and axis say little.", "The remaining notes are on the crystal's structure and ground state.", "Its volume ends 6% smaller than in the measured structure from which it began. The calculation leaves out thermal and zero-point expansion."]}, "run_times": {"this_property": ["r²SCAN+rVV10 single point with electric field gradients (76 atoms, 60 k-points): 56 s on 16 vCPUs (Intel Xeon).", "r²SCAN+rVV10 single point (76 atoms, 60 k-points): 1.8 min on 16 vCPUs (Intel Xeon).", "Together these used 44 vCPU-minutes."]}}